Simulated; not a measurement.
{"formula": "Bi2MnTe4", "space_group": "R-3m", "property": "relaxed structure and ground state", "method": {"name": "r²SCAN", "program": "VASP 6.6.1", "in_general": "The crystal is relaxed with density functional theory in VASP, a plane-wave PAW code, using r²SCAN, a meta-GGA functional, with spin. DFT starts from a learned potential's guess (PET-MAD or PET-OMat) where that lies near the starting structure, and from the starting structure too where the guess goes far. A few collinear magnetic orders are tried wherever a moment survives, and the relaxation keeps the starting symmetry unless such an order lowers it. All this is at 0 K, for perfectly ordered crystals, without zero-point energy, spin–orbit coupling, a Hubbard U or long-range dispersion forces. VASP gives the energies, forces and stresses, and our own optimiser moves the atoms and the cell, with the stress corrected for the finite cutoff.", "caveats": ["Spin–orbit coupling, which is left out, may narrow or close this gap. In our tests on 266 insulators with bismuth, pooled over methods from PBE and r²SCAN to hybrids and G₀W₀, it took 0.45 eV off the gap in the median, and up to 1.7."]}, "values": {"volume_Å3_per_atom": 33.2, "density_g_per_cm3": 7.03, "formation_energy_eV_per_atom": -0.344, "cohesive_energy_eV_per_atom": 2.75, "band_gap_eV": 1.0, "least_direct_gap_eV": 1.2, "magnetic_order": "ferromagnetic", "net_spin_moment_μB_per_formula_unit": 5.0, "largest_atomic_spin_moment_μB": 4.5}, "structure": {"cell": {"a": 4.338, "c": 42.774}, "sites": [["Bi", "6c", 0, 0, 0.42], ["Mn", "3a", 0, 0, 0], ["Te", "6c", 0, 0, 0.127], ["Te", "6c", 0, 0, 0.2969]], "relaxed_in": "r²SCAN", "starting_structure": "a measured one from the Crystallography Open Database", "before_relaxation": {"space_group": "R-3m", "cell": {"a": 4.334, "c": 40.91}, "sites": [["Bi", "6c", 0, 0, 0.4249], ["Mn", "3a", 0, 0, 0], ["Te", "6c", 0, 0, 0.1333], ["Te", "6c", 0, 0, 0.2944]]}}, "measured": ["Measured at an unlisted temperature: a = 4.334 Å and c = 40.910 Å (Lee et al., CrystEngComm, 2013; COD 7210230). The relaxed volume is 4.8% larger. In the measured cell, the relaxed fractional coordinates put every atom within 0.26 Å of its measured place."], "notes_on_the_results": {"notes": ["Relaxed Bi₂MnTe₄: space group R-3m, 7 atoms in the primitive cell, 33.20 Å³ per atom, 7.03 g/cm³", "Neighbours: Bi has 6 Te (3 at 3.04 and 3 at 3.30 Å) [BiTe₆ octahedron, angles 82 to 93°]. Mn has 6 Te at 2.95 Å [MnTe₆ octahedron, angles 85 to 95°]. Te1 has 3 Bi at 3.04 Å. Te2 has 3 Mn at 2.95 Å and 3 Bi at 3.30 Å.", "The strongest bonds, judged by their lengths, form layers, and the shortest contact between those is Te–Te at 4.21 Å.", "DFT ends in this structure both from the starting structure and from a learned potential's guess.", "Formation energy: −0.344 eV per atom, from rhombohedral Bi (space group R-3m), antiferromagnetic δ-Mn (space group Im-3m, lower in r²SCAN than its usual form) and trigonal Te (space group P3_121).", "Magnetism: undecided, since the lowest states are too close to rank with confidence. One has opposed spins and no net moment, and the results here are for another, which is ferromagnetic, with a net moment of 5.00 μB per formula unit (μ₀M = 0.251 T). The moments within atomic spheres, whose radii are about 0.4 of each atom's shortest bond and so grow with it, are Mn 4.50, Te1 0.05 μB.", "No state is clearly lower than this one, of those found from four collinear starts. On the structure relaxed from parallel spins, rougher runs with fewer k-points give the states these energies in meV per Mn, by the share of Mn–Mn pairs that are opposed: none at 4.34 Å and all at 14.47 Å, −0.9; parallel, 0; 2/3 at 4.34 Å and 1/3 at 14.47 Å, +0.3; 2/3 at 4.34 Å and 2/3 at 14.47 Å, +2.5. With each relaxed and with the full k-points, the best other state lies 1.5 meV per Mn lower. That is within these runs' error, and here parallel spins are shown. The gap depends on the order: in r²SCAN and on the same k-points, the other state, with opposed spins and no net moment, has a gap that is 0.10 eV wider.", "Band gap (r²SCAN): 1.00 eV, indirect, from a point near k = (0.11, 0.11, 1.45) to a point near k = (0, 0.48, 0.03). Both edges belong to the majority spin. The least direct gap within one spin is 1.20 eV, at Γ. Spin–orbit coupling, which is left out, may narrow or close this gap. In our tests on 266 insulators with bismuth, pooled over methods from PBE and r²SCAN to hybrids and G₀W₀, it took 0.45 eV off the gap in the median, and up to 1.7. Here k is in the reciprocal axes of the conventional cell."]}, "run_times": {"this_calculation": ["VASP, r²SCAN single point, 7 runs (spin-polarised, light settings): from 1.8 min (7 atoms, 16 k-points) to 6.3 min (14 atoms, 16 k-points) on 4 vCPUs, summing to 25 min.", "The learned potential PET-OMat, finite-difference Hessian to precondition DFT's relaxation, 5 runs: from 9 s (7 atoms) to 12 s (14 atoms) on 4 vCPUs (AMD EPYC), summing to 55 s.", "VASP, r²SCAN relaxation, 5 runs (spin-polarised): from 3.8 min (7 atoms, 100 k-points, 3 steps) to 15 min (14 atoms, 49 k-points, 3 steps) on 16 vCPUs, summing to 37 min.", "VASP, r²SCAN single point with band energies (7 atoms, 98 k-points, bands at 168 k-points, spin-polarised): 8.7 min on 16 vCPUs (Intel Xeon).", "Together these used 14 vCPU-hours."]}}